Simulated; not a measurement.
{"formula": "Pd2In2O7", "space_group": "Fd-3m", "property": "elastic stiffness", "method": {"name": "r²SCAN, from the stresses under strains of about 1% with the atoms relaxed, at 0 K", "program": "dft", "known_error": "In our tests of r²SCAN on semiconductors and insulators without moments, the bulk modulus was typically 6% from the measured one (167 crystals), and the shear modulus 4%, mostly too high (57)."}, "notes": ["The constants are the independent ones, in Voigt's notation.", "The first three moduli are a polycrystal's, as Hill's means of Reuss's and Voigt's bounds, and they give the sound speeds and the Debye temperature. The hydrostatic bulk modulus is a single crystal's, in the limit of zero pressure. The minimum conductivity is Cahill's estimate of what vibrations alone would carry in the same solid fully disordered, at high temperature, and isn't the crystal's.", "An elastically stable crystal can still have unstable vibrations.", "The remaining notes are on the crystal's structure and ground state.", "The gap of an oxide of Zn, Cd, In or tetravalent Sn in r²SCAN is often half the real one."], "values": {"bulk_modulus_GPa": 213, "shear_modulus_GPa": 105, "young_modulus_GPa": 271, "poisson_ratio": 0.29, "elastically_stable": true, "elastic_constants_GPa": {"C11": 365, "C12": 137, "C44": 99.5}, "density_g_per_cm3": 7.49, "hydrostatic_bulk_modulus_GPa": 213, "bulk_modulus_bounds_GPa": [213, 213], "shear_modulus_bounds_GPa": [105, 105], "universal_anisotropy_index": 0.02, "bulk_over_shear_modulus": 2.03, "young_moduli_along_x_y_z_GPa": [290, 290, 290], "linear_compressibilities_along_x_y_z_per_TPa": [1.56, 1.56, 1.56], "longitudinal_sound_speed_km_per_s": 6.87, "transverse_sound_speed_km_per_s": 3.75, "mean_sound_speed_km_per_s": 4.18, "debye_temperature_K": 556, "minimum_lattice_thermal_conductivity_W_per_m_K": 1.6}, "structure": {"origin_choice": 2, "cell": {"a": 9.943}, "sites": [["Pd", "16c", 0, 0, 0], ["In", "16d", 0.5, 0.5, 0.5], ["O", "8b", 0.375, 0.375, 0.375], ["O", "48f", 0.3413, 0.125, 0.125]], "relaxed_in": "r²SCAN", "starting_structure": "a calculated one from the Alexandria database"}, "ground_state": {"method": "r²SCAN", "program": "dft", "energy_above_hull_meV_per_atom": 0, "magnetic_order": "none"}, "run_times": {"this_property": ["r²SCAN relaxation in a fixed cell for the elastic constants, 2 runs (22 atoms, 4×4×4 k-mesh, 3 steps): 9 to 10 s each on 16 vCPUs (AMD EPYC)."]}}